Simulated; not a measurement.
{"formula": "TlBiF4", "space_group": "P2_1/m", "property": "orbital make-up of the electronic states", "method": {"name": "r²SCAN, with Löwdin's projections of the states", "program": "our DFT code", "known_error": "In our tests on 61 crystals, our DFT code and VASP agreed within 0.05 eV on a centre and 1 point on a share nine times in ten, but another choice of orbitals often changes a share by 10 to 60% of itself, and typically moves a centre by 0.1 eV, or by 0.3 for an early metal's d and 0.7 for a metal's p."}, "notes": ["Our DFT code projects the states on free atoms' orbitals, made orthogonal by Löwdin's method, and our own script averages over energy, so counts and shares are approximate.", "A shell's centre is the mean energy of the middle 80% of its filled states, over all its element's atoms, and its marks are the means around their 10% and 90% points. Its count includes its share of the bonds, so a formally empty shell has one too.", "What a shell has below the lowest energy that is counted, as in the 2s bands of N, O and F, is left out, so its count can be short.", "Energies are from the valence-band top, and states are counted down to −12 eV, or −17 for Tl 6s and Bi 6s. A shell may have gaps between its marks, so its centre is a mean and needn't be a level. Weight in a distant band can pull a mark far out, and the centre too.", "The shares of the highest filled and the lowest empty state are means over any states that are degenerate with them. Those within 0.3 eV can differ, since a flatter band nearby can outweigh that state.", "The rest of the states lies in shells that aren't named, such as most elements' outer s, or in no orbital, as between the atoms.", "These states are calculated without spin–orbit coupling, which would split Bi 6p and Tl 6p.", "The remaining notes are on the crystal's structure and ground state.", "Without spin–orbit coupling, the gap in r²SCAN of a compound of Pb, Bi or Po can be far wider than the real one, as it is in PbTe and Bi₂Te₃.", "With spin–orbit coupling a gap in r²SCAN is usually too narrow, so it needn't be nearer the real one than the gap without."], "values": {"filled_shells": {"Tl 6s": {"electrons_per_atom": 1.8, "centre_eV": -2.1, "lower_mark_eV": -4.8, "upper_mark_eV": -0.2}, "Tl 6p": {"electrons_per_atom": 0.5, "centre_eV": -2.88, "lower_mark_eV": -4.7, "upper_mark_eV": -0.7}, "Bi 6s": {"electrons_per_atom": 1.9, "centre_eV": -7.58, "lower_mark_eV": -9.4, "upper_mark_eV": -0.8}, "Bi 6p": {"electrons_per_atom": 1.0, "centre_eV": -4.31, "lower_mark_eV": -4.9, "upper_mark_eV": -3.2}, "F 2p": {"electrons_per_atom": 5.6, "centre_eV": -2.94, "lower_mark_eV": -4.7, "upper_mark_eV": -1.5}}, "shares_within_0.3_eV_of_the_valence_band_top_percent": {"Tl 6s": 60, "F 2p": 35, "Tl 6p": 3, "Bi 6s": 1, "the rest": 1}, "shares_within_0.3_eV_of_the_conduction_band_bottom_percent": {"Tl 6p": 72, "Bi 6p": 9, "F 2p": 8, "Tl 6s": 2, "the rest": 8}, "shares_of_the_highest_filled_state_percent": {"Tl 6s": 62, "F 2p": 34, "Tl 6p": 2, "Bi 6s": 2}, "shares_of_the_lowest_empty_state_percent": {"Tl 6p": 78, "F 2p": 9, "Bi 6p": 4, "Tl 6s": 1, "the rest": 8}}, "structure": {"cell": {"a": 6.321, "b": 3.726, "c": 8.386, "beta": 97.01}, "sites": [["Tl", "2e", 0.2464, 0.25, 0.1037], ["Bi", "2e", 0.2608, 0.25, 0.6112], ["F", "2e", 0.4714, 0.25, 0.8502], ["F", "2e", 0.4804, 0.25, 0.3872], ["F", "2e", 0.8448, 0.25, 0.2485], ["F", "2e", 0.8786, 0.25, 0.5767]], "relaxed_in": "r²SCAN", "starting_structure": "a calculated one from the Materials Project"}, "ground_state": {"method": "r²SCAN", "program": "our DFT code", "energy_above_hull_meV_per_atom": 0, "magnetic_order": "none"}, "run_times": {"this_property": ["Our DFT code, r²SCAN single point with density of states (12 atoms, 84 k-points, 945-point k-mesh for the density of states): 19 s on 16 vCPUs (AMD EPYC)."]}}